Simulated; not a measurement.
{"formula": "GdTaC2", "space_group": "R-3m", "property": "Mössbauer parameters", "of": {"nucleus": "155Gd"}, "method": {"name": "r²SCAN", "program": "dft", "known_error": "In our tests its isomer shifts missed 17 measured ones by 0.02 mm/s on average, of a range of 0.7."}, "notes": ["The parameters are for atoms at rest. Velocities are for the γ ray of 86.5 keV. The coupling is eQVzz, for the ground level's tabulated quadrupole moment Q of +1270 mb (Stone, IAEA, INDC(NDS)-0833, 2021).", "The isomer shift is against a source in SmPd₃, from the density at the nucleus by a straight line that is fitted to the measured shifts of 17 sites. Thirteen of those sites are in closely related silicides, and none is in an oxide. In our tests on three metals, Vzz was 0.4 to 1.6 times the measured one.", "Spin–orbit coupling is left out, which can move the gradients at and beside Gd and Ta. In our tests it moved some heavy elements' by next to nothing, and Bi's in Bi₂Se₃ by over half.", "The gradients are those of the magnetic state, whose order, uneven filling of the orbitals or slight distortion can give a site a gradient or an asymmetry that the structure's symmetry forbids.", "The remaining notes are on the crystal's structure and ground state.", "r²SCAN can choose the wrong magnetic order in a metal."], "caution": "The crystal's structure or ground state is in some doubt; see the notes after the results.", "structure": {"cell": {"a": 3.306, "c": 16.963}, "sites": [["Gd", "3a", 0, 0, 0], ["Ta", "3b", 0, 0, 0.5], ["C", "6c", 0, 0, 0.2378]], "relaxed_in": "r²SCAN", "starting_structure": "a calculated one, made by putting other elements into a structure from the Materials Project or the Crystallography Open Database and relaxing it with the learned potential PET-OMat"}, "values": {"sites": {"Gd": {"isomer_shift_mm_per_s": 0.34, "quadrupole_coupling_mm_per_s": -2.93, "Vzz_1e21_V_per_m2": -6.66, "asymmetry": 0, "Vzz_axis": "along c"}}}, "ground_state": {"method": "r²SCAN", "program": "dft", "energy_above_hull_meV_per_atom": 0, "magnetic_order": "antiferromagnetic", "kind_of_order_is_decided_in_this_method": false}, "notes_on_the_results": {"notes": ["No hyperfine field is given, since in our tests at Eu and Gd its contact part was 3 to 8 times the whole measured field.", "The remaining notes are on the crystal's structure and ground state.", "The magnetic order is undecided, since the lowest states are too close to rank with confidence."]}, "run_times": {"this_property": ["r²SCAN single point with electric field gradients, 2 runs (16 atoms, spin-polarised): 2.0 min (961 k-points) and 3.5 min (529 k-points) on 16 vCPUs (Intel Xeon)."]}}